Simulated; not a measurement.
{"formula": "K3Ca2HgF9", "space_group": "P-3m1", "property": "spin–orbit splittings at the band edges", "method": {"name": "r²SCAN with spin–orbit coupling", "program": "dft", "known_error": "In our tests on 11 semiconductors with no atom heavier than tellurium, r²SCAN's split-off energies were typically 5% under the measured ones (in Carrier and Wei, arXiv:cond-mat/0403409), while its gaps are usually too narrow, and its spin splittings have had only one test against measurement (Sakano et al., arXiv:1205.3005)."}, "notes": ["The bands, and so the gap, were made self-consistent with spin–orbit coupling, with no atom moved.", "The crystal has an inversion, which with time reversal keeps every level twofold, so no band's spins are split.", "The remaining notes are on the crystal's structure and ground state.", "The gap of a halide in r²SCAN is typically 25 to 35% too narrow, by our tests.", "With spin–orbit coupling a gap in r²SCAN is usually too narrow, so it needn't be nearer the real one than the gap without."], "structure": {"cell": {"a": 6.295, "c": 7.709}, "sites": [["K", "1a", 0, 0, 0], ["K", "2d", "1/3", "2/3", 0.3546], ["Ca", "2d", "1/3", "2/3", 0.84], ["Hg", "1b", 0, 0, 0.5], ["F", "3e", 0.5, 0, 0], ["F", "6i", 0.1715, 0.8285, 0.6668]], "relaxed_in": "r²SCAN", "starting_structure": "a calculated one from the Alexandria database"}, "values": {"r²SCAN_gap_without_the_coupling_eV": 4.26, "r²SCAN_gap_with_the_coupling_eV": 4.13, "valence_top_at": "A", "conduction_bottom_at": "Γ", "valence_spin_splitting_meV": 0, "valence_spin_splitting_coefficient_α_eV_Å": 0, "conduction_spin_splitting_meV": 0, "conduction_spin_splitting_coefficient_α_eV_Å": 0}, "ground_state": {"method": "r²SCAN", "program": "dft", "energy_above_hull_meV_per_atom": 49, "magnetic_order": "none"}, "notes_on_the_results": {"notes": ["Without the coupling, neither edge is a threefold level that lies clear of the other bands, so no split-off energy is given."]}, "run_times": {"this_property": ["r²SCAN+SOC single point with band energies (15 atoms, 36 k-points, with a search for the band edges over many further k-points): 16 s on 16 vCPUs (Intel Xeon)."]}}